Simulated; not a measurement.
{"step": "Pt(CH3)2* + H* → Pt(CH3)* + CH4*", "face": "Pt(111)", "about": "Part of a network of reactions for the thermal atomic layer deposition of Pt on itself. The slab was cut from the crystal at rev-vdW-DF2's lattice (a = 3.954 Å), and is 6.8 Å thick, with its lowest 50% of atoms held. In rev-vdW-DF2's tests of this slab with Cl, CO and an adatom, a finer k-mesh than the energies' moved an energy of adsorption by up to 0.02 eV (1.5%), a wider cell (where the site was the same) by 0.03 eV (1.7%), and more held layers by 0.04 eV (2.7%), where the percentages are of those energies' mean size.", "method": "Plane-wave PAW DFT in our DFT code. rev-vdW-DF2 made the structures and vibrations, from starts that learned potentials proposed, and r²SCAN+rVV10, optB88-vdW and RPBE are single points on those structures. optB88-vdW is close kin to rev-vdW-DF2, so their agreement shows little, and RPBE has no dispersion, so it binds large fragments too weakly. A star marks what is adsorbed. Each fragment is alone in its cell on a clean face, where a film that grows is crowded and rough. Energies are electronic, with no zero-point energy unless they say so. The slab is Pt76, with its lowest 38 atoms held, in a cell of 1.29 nm² by 25 Å, with a dipole correction. Its k-mesh is 2×2 shifted for structures and 3×3 shifted for energies, which are extrapolated from a Gaussian smearing of 0.2 eV. Each energy had a search for lower electronic states. rev-vdW-DF2's also tested for a magnet, and the other methods have spin only where it found one. Wavenumbers are with the slab held still, so by the reduced mass the stretch of a bond to one of its atoms is too low, by up to about half where that atom is much the lighter. Reactants and products are each at their lowest found, and apart, from runs that aren't among those timed here. Atoms count as bonded within 1.22 times the sum of their covalent radii plus 0.1 Å, and hollows of different stacking aren't told apart.", "search": "The learned potential PET-MAD began 18 scans and 40 guesses with the bonds half made, and refined the lowest, which it also tried at 24 other places. Another learned potential climbed from 32 copies of the lowest tops. DFT tried 3 of the lowest paths, and a lower one may exist. Moves between sites and conformers are taken to be faster than the step. One calculator jumped between all these structures, which is the likely cause of any warning on its trajectory's energy.", "known_errors": ["Against 15 barriers of small molecules on Ru, Rh, Ir and NiAl, derived from measurements (three are those of functionals that match molecular beams, one of them RPBE), the mean absolute error was 0.41 eV (46% of the mean size) in rev-vdW-DF2, 0.50 (55%) in r²SCAN+rVV10, 0.35 (39%) in optB88-vdW and 0.16 (18%) in RPBE. On average rev-vdW-DF2 put the 7 from the gas 0.56 eV (77%) too low, the 5 splittings on the surface 0.29 eV (31%) too low and the 3 recombinations 0.28 eV (22%) too high. In rev-vdW-DF2, 29 differences between them of over 0.2 eV (0.87 on average) were 58% off, and 86% had the right sign. So rev-vdW-DF2 missed our pass mark (0.2 eV and 25%, with differences under 50% off and 85% right in sign). RPBE met it. Trends between faces are barely tested. No measured case had a halogen, a precursor or a large ligand, or was on Mo or a silicide.", "In all 26 whole reactions that were checked against tabulated enthalpies (of metal halides, carbonyls and RuO₄), all four methods put the way from the gaseous precursor to the film too far uphill, by a mean 1.6 to 1.9 eV a molecule (47% to 57% of the mean size). Their spread doesn't show this error, and how it's shared among the steps is unknown.", "A random 162 steps were searched again on PET-MAD alone, about three times as hard and from another seed. In rev-vdW-DF2 its top was over 0.1 eV lower (about 14% of a typical barrier) in 24, and that much higher in 11. Only 10 of the lower ones were converged saddles that lead to the products, and those were at most 0.5 eV lower.", "As a test of the program alone, VASP made r²SCAN+rVV10 single points on the same structures for 1099 steps of smaller fragments without spin. Its barriers differed from our DFT code's by a mean 0.004 eV (0.6% of their mean size), and by at most 0.03."], "outcome": "The top is a saddle that was converged on DFT's forces, with a negative curvature along its mode. DFT relaxations from its two sides gave the structures before and after it. Those could stop at 0.05 eV/Å, so either may be a shelf and no true minimum.", "top_above_the_reactants_eV": {"rev-vdW-DF2": 0.84, "r²SCAN+rVV10": 0.94, "optB88-vdW": 0.84, "RPBE": 0.84, "range": "0.10 eV, 12% of their mean size (0.10 eV without RPBE)"}, "reaction_energy_eV": {"rev-vdW-DF2": 0.08, "r²SCAN+rVV10": 0.16, "optB88-vdW": 0.01, "RPBE": -0.15, "range": "0.31 eV, of values near zero (0.15 eV without RPBE)", "signs": "differ, but only by RPBE's"}, "rates": {"about": "By transition-state theory, at kT/h over the highest in free energy of the top and the two sides, with no tunnelling, diffusion or count of equivalent paths. Where two fragments meet, a constant is per site, and is to be multiplied by both coverages. The adsorbate's atoms vibrate harmonically on a rigid slab, with imaginary modes and those under 50 cm⁻¹ raised to that, which understates the entropy of what is loosely bound.", "°C": [200, 300, 400], "forward": {"rev-vdW-DF2_zero_point_change_to_the_top_eV": 0.0, "rev-vdW-DF2_prefactor_over_the_top_at_300_°C_per_s": "5.7e+12", "log10_rate_constant_per_s": {"rev-vdW-DF2": [3.8, 5.4, 6.5], "r²SCAN+rVV10": [2.7, 4.5, 5.7], "optB88-vdW": [3.8, 5.4, 6.5], "RPBE": [3.8, 5.4, 6.5], "range": [1.1, 0.9, 0.8], "range_without_RPBE": [1.1, 0.9, 0.8]}}, "backward": {"rev-vdW-DF2_zero_point_change_to_the_top_eV": -0.1, "rev-vdW-DF2_prefactor_over_the_top_at_300_°C_per_s": "6.8e+10", "log10_rate_constant_per_s": {"rev-vdW-DF2": [3.9, 5.1, 5.9], "r²SCAN+rVV10": [3.6, 4.8, 5.7], "optB88-vdW": [3.1, 4.4, 5.3], "RPBE": [1.4, 3.0, 4.1], "range": [2.5, 2.1, 1.8], "range_without_RPBE": [0.8, 0.7, 0.6]}}}, "in_rev-vdW-DF2": {"apart": {"Pt(CH3)2*": "Pt to 3 Pt", "H*": "H to 3 Pt", "Pt(CH3)*": "Pt to 3 Pt", "CH4*": "no bond to the slab"}, "along_the_path": {"before": {"eV_against_the_top_on_the_structures_mesh": -0.69, "parting_Pt1–C2_Å": 2.06, "forming_C2–H10_Å": 2.46, "bonded": "Pt to 3 Pt; H to 1 Pt"}, "top": {"eV_against_the_top_on_the_structures_mesh": 0.0, "parting_Pt1–C2_Å": 2.22, "forming_C2–H10_Å": 1.49, "bonded": "Pt to 3 Pt"}, "after": {"eV_against_the_top_on_the_structures_mesh": -0.72, "parting_Pt1–C2_Å": 3.33, "forming_C2–H10_Å": 1.11, "bonded": "Pt to 3 Pt"}}, "at_the_top": {"bonds_to_the_slab_Å": {"Pt1–Pt(s)": [2.57, 2.57, 2.79]}, "own_bonds_Å": {"Pt1–C2": 2.22, "Pt1–C6": 2.07, "Pt1–H10": 1.73}, "bader_charge_e": 0.26, "bader_charges_e": {"Pt1": 0.19, "C2": -0.17, "C6": -0.12}, "work_function_eV": {"clean": 5.95, "with_it": 5.19}, "d_band_centre_of_the_bonded_atoms_when_clean_eV": -2.18, "largest_move_of_a_slab_atom_Å": 0.2, "wavenumbers_cm-1": "1005i 19 42 44 57 109 111 119 196 225 440 445 517 701 756 819 856 1147 1171 1307 1380 1389 1406 1532 2934 2945 3025 3028 3043 3086", "structure_Å": "Pt1 0.00 0.00 1.94; C2 0.95 -1.25 3.52; H3 0.05 -1.56 4.06; H4 1.60 -2.12 3.39; H5 1.52 -0.47 4.04; C6 -0.82 1.09 3.49; H7 -0.48 0.73 4.46; H8 -0.53 2.14 3.33; H9 -1.91 0.99 3.39; H10 1.03 -1.39 2.04; Pt(s) -1.26 1.70 0.12; Pt(s) 1.41 0.76 -0.07; Pt(s) -1.14 -1.14 -0.07"}}, "run_times": ["a search for a fragment's poses with the learned potential PET-MAD (85 atoms): 702 s on 16 vCPUs (Intel Xeon).", "a search for a step's saddles with the learned potential PET-MAD (86 atoms): 1,895 s on 16 vCPUs (AMD EPYC).", "rev-vdW-DF2 search for a saddle and its ends in our DFT code, with the learned potential PET-MAD choosing the steps (86 atoms): 2,455 s on 16 vCPUs (AMD EPYC).", "rev-vdW-DF2 relaxation of a slab in our DFT code (76 atoms): 85 s on 16 vCPUs (Intel Xeon).", "rev-vdW-DF2 single point on a slab in our DFT code, with a search for lower electronic states, 3 runs (76 to 86 atoms): 26 to 907 s each on 16 vCPUs (AMD EPYC, Intel Xeon).", "r²SCAN+rVV10 single point on a slab in our DFT code, with a search for lower electronic states, 2 runs (76 to 86 atoms): 201 to 378 s each on 16 vCPUs (AMD EPYC, Intel Xeon).", "optB88-vdW single point on a slab in our DFT code, with a search for lower electronic states, 2 runs (76 to 86 atoms): 106 to 111 s each on 16 vCPUs (AMD EPYC, Intel Xeon).", "RPBE single point on a slab in our DFT code, with a search for lower electronic states, 2 runs (76 to 86 atoms): 82 to 88 s each on 16 vCPUs (AMD EPYC, Intel Xeon).", "searches for saddles and their ends with a learned potential, and not DFT (86 atoms): 14 s on one shared H100.", "rev-vdW-DF2 force constants of an adsorbate by finite differences in our DFT code, 2 runs (86 atoms): 886 to 1,297 s each on 16 vCPUs (AMD EPYC, Intel Xeon)."]}